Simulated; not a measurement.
{"formula": "C12H12Br2HgN2", "space_group": "P-1", "property": "point defect", "of": {"defect": "C vacancy", "site": ["C", "2i", 0.3465, 0.7346, 0.1506]}, "method": {"name": "r²SCAN+rVV10 supercell at one k-point, searched from several starting structures in PBEsol, corrected for its size, and set against HSE06's band edges", "program": "VASP 6.6.1, with our DFT code for the band edges and the permittivity, and pydefect 0.10.1 for the correction"}, "notes": ["Only the nearest neighbours are listed, so longer bonds may be left out.", "The remaining notes are on the crystal's structure and ground state.", "In a crystal of molecules, the gap in r²SCAN+rVV10 was typically 35 to 45% narrower than by G₀W₀ in our tests."], "caution": "Some of these results are doubtful; see the notes after them.", "structure": {"cell": {"a": 7.18, "b": 9.089, "c": 11.285, "alpha": 102.65, "beta": 104.08, "gamma": 105.33}, "sites": [["N", "2i", 0.1311, 0.339, 0.2861], ["N", "2i", 0.176, 0.3704, 0.536], ["H", "2i", 0.021, 0.1947, 0.0991], ["H", "2i", 0.1361, 0.4163, 0.0102], ["H", "2i", 0.1257, 0.2671, 0.6759], ["H", "2i", 0.3329, 0.843, 0.2064], ["H", "2i", 0.2657, 0.7116, 0.0495], ["H", "2i", 0.3029, 0.5203, 0.8544], ["H", "2i", 0.3721, 0.7366, 0.3933], ["H", "2i", 0.3802, 0.1121, 0.185], ["H", "2i", 0.3837, 0.888, 0.8343], ["H", "2i", 0.43, 0.755, 0.5783], ["H", "2i", 0.5348, 0.8023, 0.9271], ["H", "2i", 0.5089, 0.7584, 0.1624], ["Hg", "2i", 0.0307, 0.122, 0.3728], ["C", "2i", 0.0993, 0.317, 0.1613], ["C", "2i", 0.1647, 0.4416, 0.1127], ["C", "2i", 0.1933, 0.3782, 0.6577], ["C", "2i", 0.2284, 0.4865, 0.369], ["C", "2i", 0.257, 0.5029, 0.5066], ["C", "2i", 0.2669, 0.5963, 0.1964], ["C", "2i", 0.2966, 0.6173, 0.3267], ["C", "2i", 0.2925, 0.5202, 0.7569], ["C", "2i", 0.3465, 0.7346, 0.1506], ["C", "2i", 0.3621, 0.6487, 0.6022], ["C", "2i", 0.3799, 0.6602, 0.73], ["C", "2i", 0.486, 0.8174, 0.8325], ["Br", "2i", 0.0816, 0.0945, 0.8481], ["Br", "2i", 0.2709, 0.9944, 0.5302]], "relaxed_in": "r²SCAN+rVV10", "starting_structure": "a measured one from the Crystallography Open Database"}, "values": {"stable_charges": null, "transition_levels": null, "formation_energy_with_fermi_level_at_valence_band_top_eV": null, "formation_energy_with_fermi_level_in_mid_gap_eV": null}, "ground_state": {"method": "r²SCAN+rVV10", "program": "our DFT code", "energy_above_hull_meV_per_atom": 192, "magnetic_order": "none"}, "notes_on_the_results": {"notes": ["Charges from +2 to −2 were calculated, in a supercell of 116 atoms whose images lie 10.0 Å apart. There, at one mean-value k-point, away from Γ, VASP relaxed 16 defect structures with PBEsol, and then, with r²SCAN+rVV10, the best at each charge that the defect held. A relaxation stops, often at its first step in the second functional, once it is predicted to gain under 4 meV more in the first or 8 meV in the second, and that gain is counted. One that runs out of steps may have up to 50 meV left. The size correction (after Kumagai and Oba) uses a static permittivity of 3.6 to 5.3 by axis. Of two sites it is on the one that is lowest at a charge of 0, by 1.87 eV in PBEsol. Its other charges were started only there, and on another site its levels may differ. Of the twelve sites that C has, only three were calculated.", "The band edges are HSE06's, by our DFT code, 3.4 eV apart. Aligned by the mean electrostatic potential, HSE06's valence-band top lies 0.43 eV below r²SCAN+rVV10's, and its conduction-band bottom 0.39 eV above r²SCAN+rVV10's, whose gap is 2.59 eV with the supercell's settings. These values leave out spin–orbit coupling, which narrows the ground state's gap by 0.05 eV. Unless it is said below, a deep level stays put while those edges move, so its depth changes by that edge's shift.", "The defect's levels aren't settled, since at a charge of +2 a run didn't finish or didn't settle.", "The study goes on without counting those runs of the defect, so none of the numbers below is settled. The states that are counted give no level in the gap.", "At a charge of 0, one H atom nearby moves 1.7 Å, and then has 1 H at 0.72 Å, while 2 other H atoms move 1.2 to 1.3 Å, and 4 atoms have between them formed 1 H–H bond of 0.72 Å and 1 C–H bond of 1.09 Å.", "Formation energy, not settled: 0.86 eV with the Fermi level in mid-gap (0.86 eV at the valence-band top and 0.86 eV at the conduction-band bottom), with a chemical potential, counted from the element at 0 K, of 0.00 eV for C, in equilibrium with elemental C and solid CH₄ from the Materials Project. By these energies the crystal can't form from Br₂, H₂ and N₂ at 1000 K and 1 bar (−1.08 eV for Br, −0.71 eV for H and −1.03 eV for N), so, of the growths that its competing phases allow, the one that needs the least of those gases is taken, whether or not it is the best. These energies put the crystal 192 meV per atom above its competing phases of other formulas, so it is taken as level with them, which narrows the chemical potentials' range or fixes them.", "At a charge of +2 at least one starting structure didn't settle, or rearranged the whole cell, and is left out. It didn't settle on every site, so a lower one may have been missed."], "on_the_method": {"known_error": "This sort of defect wasn't checked systematically, but donors' levels deeper than 0.1 eV were 0.4 eV from measured ones on average, and anion vacancies' 0.6 eV; formation energies were 0.5 eV off for Schottky and Frenkel pairs, nearly all in halides, and a like calculation of neutral oxygen vacancies was 0.8 eV off."}}, "run_times": {"this_property": ["Our DFT code, r²SCAN single point, 2 runs (58 atoms): 6 s (18 k-points) and 19 s (72 k-points) on 16 vCPUs (AMD EPYC).", "Our DFT code, r²SCAN single point with band energies, 3 runs (58 atoms): from 12 s (18 k-points, bands at 14 k-points) to 25 s (36 k-points, bands at 4 k-points) on 16 vCPUs (AMD EPYC), summing to 56 s.", "Our DFT code, HSE06 single point with band energies (58 atoms, 18 k-points, bands at 2 k-points): 4.1 min on 32 vCPUs (Intel Xeon).", "Our DFT code, r²SCAN DFPT Γ-point phonons, permittivity and Born charges with their ground state (58 atoms, 36 k-points, further k-points of its own for the field's response): 3.5 min on 16 vCPUs (AMD EPYC).", "pydefect, finite-size charge corrections, 14 runs: 2 to 3 s each on 4 vCPUs, summing to 32 s.", "Its runs, timed or not, include those on the perfect crystal, and any on an element, but not those behind its hull of competing phases."]}}